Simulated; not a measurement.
{"formula": "Ra2CoReO6", "space_group": "Fm-3m", "property": "Bader charges", "method": {"name": "r²SCAN+U (U = 2.3 eV on Co), with Bader's analysis of the density", "program": "our DFT code", "known_error": "In our tests on over 100 crystals, our DFT code's and VASP's mean charges of an element differed by 0.01 e in the median, and by about 0.3 e at most, in perchlorates, where our DFT code's match a calculation with all the electrons."}, "notes": ["A Bader charge is not an oxidation state: in a salt it's usually smaller, and in an alloy it also counts how the atoms share the space.", "Our own script averages the atoms' charges, and gives any maximum of the density on a bond between two like atoms of a non-metal or metalloid to those atoms.", "The values leave out spin–orbit coupling.", "The remaining notes are on the crystal's structure and ground state.", "Nearly all the compounds of Ra from which the hull is built are copies of like elements' compounds, so a missing competing phase is likelier than usual.", "The ground state's two gaps alone don't show whether spin–orbit coupling has inverted the bands.", "The magnetic orders were compared without spin–orbit coupling, which is strong on Re, and can change which is lowest.", "r²SCAN+U can choose the wrong magnetic order, or give one to a crystal that really has none."], "caution": "The crystal's structure or ground state is in some doubt; see the notes after the results.", "values": {"mean_charges_e": {"Ra": 1.64, "Co": 1.4, "Re": 2.77, "O": -1.24}, "mean_basin_volumes_Å3": {"Ra": 23.4, "Co": 9.6, "Re": 9.2, "O": 12.2}}, "structure": {"cell": {"a": 8.218}, "sites": [["Ra", "8c", 0.25, 0.25, 0.25], ["Co", "4a", 0, 0, 0], ["Re", "4b", 0.5, 0.5, 0.5], ["O", "24e", 0.265, 0, 0]], "relaxed_in": "r²SCAN+U (U = 2.3 eV on Co)", "starting_structure": "a guess, made by putting other elements into another crystal's structure, with its cell estimated from like compounds, by learned potentials and a fit to DFT's volumes"}, "ground_state": {"method": "r²SCAN+U", "program": "our DFT code", "energy_above_hull_meV_per_atom": 31, "magnetic_order": "ferrimagnetic"}, "notes_on_the_results": {"notes": ["The remaining notes are on the crystal's structure and ground state.", "The lowest calculated mixture of competing phases rests on the fitted energy of Co, with which that metal's compounds are usually off by 0.1 eV for each of its atoms, and seldom by over 0.3. Alloys and other metal-rich compounds of Co are left out in r²SCAN+U, and one of them might lower the mixture.", "The crystal has moments on Re, which has no U, and in our tests on such compounds so narrow a gap in r²SCAN+U was typically a seventh of HSE06's."]}, "run_times": {"this_property": ["Our DFT code, r²SCAN+U single point with Bader charges (10 atoms, 8×8×8 k-mesh, spin-polarised): 42 s on 4 vCPUs (AMD EPYC)."]}}